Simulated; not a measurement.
{"material": "amorphous Si₆₈La₂₆Ti₆ oxynitride with 33% N", "family": "silicate, aluminate and oxynitride glasses", "design": {"Al": 0, "Mg": 0, "Sr": 0, "La": 26, "Y": 0, "Sc": 0, "Ta": 0, "Ti": 6, "nitrogen": 33}, "nominal_atomic_percent": {"Si": 26.1, "La": 9.98, "Ti": 2.3, "O": 41.28, "N": 20.33}, "method": "A learned potential (a NEP fitted to r²SCAN) cooled 16 melts of about 400 atoms from 3955 K at 7 K/ps in LAMMPS. Anions were kept from pairing in the melts, and any percentage of N in the name is of the anions. The densities and neighbours are the potential's, at 300 K, over the 16 that stayed amorphous. The mean coordination counts the anions around a cation, which lie within 3.2 Å of La, 2.1 Å of Si and 2.55 Å of Ti, or 0.1 Å more for nitrogen. The neighbours are counted in the same way. The rest are means over small cells, which the potential quenched faster. r²SCAN in the DFT code relaxed the atoms without spin, in a cell whose volume the potential had set, and HSE06 was run on the result. A gap lies between a cell's highest filled and lowest empty levels at Γ, so tail and defect states count. The formation energy is from the elements' crystals and O₂ and N₂ molecules, with no correction. The quench is many orders of magnitude faster than any real melt's, and the glass has no hydrogen or pores, so a deposited film may be denser or lighter. This composition may crystallise, unmix or lose nitrogen when it is really melted.", "check_against_measurements": {"summary": "This method's density was compared with 56 measurements on bulk silicate, aluminate and oxynitride glasses, of which 23 were new after the potential's last refit. It was 4% low on average and 11% low at worst, in the only glass with Ta, and a change between two glasses was off by 3.7% (root mean square). Only one glass had Ti, and every one with nitrogen also had Mg, Sr, Sc, Y or La. The number density is the same quantity over the known mean mass, so it has the same errors. No deposited film was compared, and nor was any gap, formation energy or coordination number.", "properties": {"density": {"bar": "met", "least_change_taken_as_resolved": "8%"}, "number density": {"bar": "met", "least_change_taken_as_resolved": "8%"}}}, "density_g_per_cm3": {"mean": 3.831, "standard_error": 0.01}, "atoms_per_nm3": {"mean": 72.671, "standard_error": 0.176}, "mean_coordination": {"mean": 4.865, "standard_error": 0.011}, "formation_energy_ev_per_atom": {"mean": -2.483, "standard_error": 0.006}, "r2scan_gap_ev": {"mean": 2.446, "standard_error": 0.115}, "hse06_gap_ev": {"mean": 3.563, "standard_error": 0.105}, "each_glass_density_g_per_cm3": [3.768, 3.814, 3.884, 3.868, 3.818, 3.855, 3.901, 3.798, 3.869, 3.808, 3.77, 3.848, 3.83, 3.808, 3.813, 3.841], "neighbours": {"La": {"O": {"number": 5.219, "distance_angstrom": 2.589}, "N": {"number": 1.898, "distance_angstrom": 2.705}}, "Si": {"O": {"number": 2.233, "distance_angstrom": 1.649}, "N": {"number": 1.77, "distance_angstrom": 1.723}}, "Ti": {"O": {"number": 2.845, "distance_angstrom": 1.972}, "N": {"number": 2.041, "distance_angstrom": 2.006}}}, "small_cells": {"asked": 6, "relaxed": 6, "with_hse06": 6, "whose_relaxation_ended_early": 0, "with_crystalline_order": 0}, "run_times": ["a learned potential's quench at 7 K/ps in LAMMPS, 4 melts to a run, 4 runs (399 to 401 atoms): 4,222 to 4,498 s each on 4 vCPUs (AMD EPYC).", "a learned potential's quench of 6 small cells in LAMMPS (78 atoms): 209 s on 4 vCPUs (AMD EPYC).", "r²SCAN relaxation, 6 runs (78 to 81 atoms): 43 to 143 s each on 16 vCPUs (AMD EPYC, Intel Xeon).", "r²SCAN single point, 6 runs (78 to 81 atoms): 8 to 19 s each on 16 vCPUs (AMD EPYC, Intel Xeon).", "HSE06 single point, 6 runs (78 to 81 atoms): 13 to 33 s each on 16 vCPUs (AMD EPYC, Intel Xeon)."]}